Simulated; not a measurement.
{"formula": "Ti4VAl3", "space_group": "Pmma", "property": "relaxed structure and formation energy", "method": {"name": "r²SCAN", "program": "dft", "known_error": "On magnetic metals in our tests, it missed measured formation enthalpies by 0.08 eV per atom and volumes by 2% on average. Its competing phases and elements may have used any of our builds. Put on one zero, their energies agreed within 0.13 meV per atom in nine of ten, but about one magnetic run in fifty ended in another state."}, "notes": ["The hull is built from a list of measured and predicted phases of these elements, in the same method. Most of those were relaxed by a learned potential and then loosely by DFT, which in a few left the potential's cell as it was.", "In our tests the cohesive energies of 22 transition metals missed by 0.4 eV per atom on average, and a compound carries its elements' errors in proportion.", "The states at the Fermi level are averaged over about 0.1 eV.", "A label such as Ti1 counts that element's sites, in the structure's order.", "The formation energy is relative to ω-Ti (lower in r²SCAN than its usual form), bcc V and fcc Al.", "Our list of phases has no other structure of this formula, so none was compared.", "r²SCAN can give a metal moments that are too large, or that the real one lacks, and can choose the wrong order."], "structure": {"cell": {"a": 9.218, "b": 5.745, "c": 4.891}, "sites": [["Ti", "4g", 0, 0.2448, 0], ["Ti", "4k", 0.25, 0.2469, 0.3404], ["V", "2c", 0, 0, 0.5], ["Al", "2d", 0, 0.5, 0.5], ["Al", "2e", 0.25, 0, 0.8333], ["Al", "2f", 0.25, 0.5, 0.8352]], "relaxed_in": "r²SCAN", "before_relaxation": {"source": "a calculated one from the Alexandria database", "space_group": "Pmma", "cell": {"a": 9.183, "b": 5.822, "c": 4.788}, "sites": [["Ti", "4g", 0, 0.2434, 0], ["Ti", "4k", 0.25, 0.2429, 0.3694], ["V", "2c", 0, 0, 0.5], ["Al", "2d", 0, 0.5, 0.5], ["Al", "2e", 0.25, 0, 0.8553], ["Al", "2f", 0.25, 0.5, 0.8628]]}}, "values": {"formation_energy_eV_per_atom": -0.357, "energy_above_hull_meV_per_atom": 10, "cohesive_energy_eV_per_atom": 4.63, "band_gap_eV": 0.0, "states_at_fermi_level_per_eV_per_atom": 0.5, "unenhanced_sommerfeld_coefficient_mJ_per_K2_per_mol_of_atoms": 1.18, "density_g_per_cm3": 4.15, "volume_Å3_per_atom": 16.19, "magnetic_order": "antiferromagnetic", "kind_of_order_is_decided_in_this_method": true, "net_moment_μB_per_formula_unit": 0.0, "dimensions_of_bonding": 3, "is_polar": false, "nearest_neighbours_Å": {"Ti–Al": 2.8, "Ti–Ti": 2.81, "Ti–V": 2.82, "Al–Al": 2.83}, "neighbours": {"Ti1": "4 Ti (1 at 2.81, 2 at 2.84 and 1 at 2.93 Å), 6 Al (2 at 2.82 and 4 at 2.85 Å) and 2 V at 2.82 Å [cuboctahedron]", "Ti2": "6 Al at 2.80 to 2.87 Å, 2 V at 2.82 Å and 4 Ti (3 at 2.84 and 1 at 2.91 Å) [anticuboctahedron]", "V": "8 Ti at 2.82 Å and 4 Al (2 at 2.82 and 2 at 2.87 Å) [cuboctahedron]", "Al1": "2 Al at 2.83 Å, 8 Ti (4 at 2.83 and 4 at 2.85 Å) and 2 V at 2.87 Å [cuboctahedron]", "Al2": "8 Ti (2 at 2.80, 4 at 2.82 and 2 at 2.86 Å), 2 V at 2.82 Å and 2 Al at 2.87 Å [anticuboctahedron]", "Al3": "8 Ti (2 at 2.82, 4 at 2.85 and 2 at 2.87 Å) and 4 Al (2 at 2.83 and 2 at 2.87 Å) [anticuboctahedron]"}, "lowest_mixture_of_other_formulas": [{"formula": "TiAl", "space_group": "P4/mmm", "share_of_atoms": 0.5, "formation_energy_eV_per_atom": -0.444, "structure_is_from": "the Materials Project"}, {"formula": "Ti3Al", "space_group": "P6_3/mmc", "share_of_atoms": 0.333, "formation_energy_eV_per_atom": -0.296, "structure_is_from": "the Materials Project"}, {"formula": "V3Al", "space_group": "Fm-3m", "share_of_atoms": 0.167, "formation_energy_eV_per_atom": -0.278, "structure_is_from": "our own calculations"}], "energy_above_that_mixture_meV_per_atom": 10}, "notes_on_the_results": {"notes": ["DFT reaches this structure both by itself and after a learned potential has taken the relaxation's first steps. No distortion of lower symmetry was looked for, except any that an order of spins or orbitals brings, so the crystal may be unstable against one."]}, "run_times": {"relaxation_and_ground_state": ["The learned potential PET-OMat, first guess at the structure, which DFT may not use (16 atoms): 8 s on 4 vCPUs (Intel Xeon).", "r²SCAN single point, 2 runs (16 atoms, 36 k-points, spin-polarised): 45 s to 3.6 min each on 4 vCPUs (AMD EPYC).", "r²SCAN single point (16 atoms, 180 k-points, spin-polarised, light settings): 2.4 min on 16 vCPUs (AMD EPYC).", "r²SCAN relaxation, 3 runs (spin-polarised): from 14 s (16 atoms, 72 k-points, 4 steps) to 43 s (32 atoms, 84 k-points, 5 steps) on 16 vCPUs (AMD EPYC), summing to 83 s.", "r²SCAN single point (16 atoms, 180 k-points, light settings): 13 s on 4 vCPUs (AMD EPYC).", "r²SCAN single point, 15 runs (spin-polarised): from 8 s (16 atoms, 192 k-points, light settings) to 68 s (32 atoms, 90 k-points, light settings) on 16 vCPUs, summing to 9.1 min.", "r²SCAN single point with band energies (32 atoms, 168 k-points, bands at 102 k-points, spin-polarised): 73 s on 16 vCPUs (AMD EPYC).", "Together these used 4.1 vCPU-hours."]}}